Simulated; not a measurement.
{"material": "amorphous Cu₇₁W₁₅B₁₄", "family": "amorphous metals", "design": {"base": "Cu", "second": "B", "second_percent": 14, "third": "W", "third_percent": 15, "fourth": null, "fourth_percent": 0}, "nominal_atomic_percent": {"B": 14.0, "Cu": 71.0, "W": 15.0}, "method": "One cell of this glass, which learned potentials quenched from the melt and DFT then relaxed. One cell's values scatter about the glass's. So fast a quench leaves more disorder than a real glass has, and the composition may really crystallise or unmix. VASP then calculated the cells in r²SCAN at one k-point, without spin. A cell counts as relaxed if no force is over 0.15 eV/Å. For the moduli, our DFT code relaxed the atoms of this cell further, to a tolerance of 0.01 eV/Å, in r²SCAN at one k-point, at VASP's volume and with spin treated as in VASP. No atom moved by more than 0.04 Å. Our DFT code then relaxed the atoms again under each of six strains, at ±1%. A cell gives no moduli if an atom then moves by over 0.15 Å. One k-point is coarse for a metal, so a finer mesh could move the moduli either way. The moduli are Voigt's averages, an upper bound. Neighbours are counted within the mean of their solid-angle shells (but within 0.4 Å of the sum of their covalent radii for a pair of B or P with B, Si, P or Ge), and their means are over the atoms. The mean bond length averages each kind of bond's median. The formation energy is from the elements' crystals and molecules, whose runs had their own cutoff and k-meshes, with no correction.", "check_against_measurements": {"summary": "Against measurements on amorphous metals, this method's mean error, and its root-mean-square error in a change, were: density 3% high and 9% (31 cases); Young's modulus 9% low and 17% (58 cases, and 2 with no value). Over amorphous materials of all sorts, they were 1% high and 2% for 50 bond lengths, and 1% high and 13% for 53 coordination numbers. No formation energy or thermal conductivity was compared. Magnetisations were compared almost only for alloys rich in Fe, Co and Ni. The spins start parallel, so a dilute alloy can keep a moment here and really be no ferromagnet, as Co₄₅Y₅₅ did, with 0.12 T. Moduli for which DFT relaxed the atoms under strain, as here, weren't compared with measurements. In those that were, a learned potential proposed how the atoms shift, which relaxes them less fully, and so gives stiffer values. So this record's method is probably further below measured moduli, on average, than that comparison shows.", "properties": {"density": {"bar": "missed, with an error in a change of 9%, against a bar of 5.5% and 80% for predicting no change", "least_change_taken_as_resolved": "10%"}, "Young's modulus": {"bar": "unchecked", "least_change_taken_as_resolved": "22%"}}}, "caution": "Some of these results are doubtful; see the notes after them.", "atoms_in_the_cell": {"B": 14, "Cu": 70, "W": 15}, "density_g_per_cm3": 10.644, "youngs_modulus_gpa": 117.733, "mean_coordination": 12.04, "mean_bond_length_angstrom": 2.521, "formation_energy_ev_per_atom": 0.19, "bulk_modulus_gpa": 178.288, "shear_modulus_gpa": 42.352, "failures": [], "structure_from_the_learned_potential": {"cubic_cell_side_angstrom": 10.515, "positions_angstrom": {"B": [[1.661, 0.084, 1.935], [2.702, 1.385, 2.456], [5.289, 10.307, 1.785], [6.559, 6.368, 8.826], [3.59, 9.394, 7.327], [9.363, 1.479, 0.503], [0.534, 9.131, 7.207], [3.966, 3.762, 9.57], [8.373, 6.517, 8.691], [2.169, 5.339, 7.913], [6.66, 9.783, 7.197], [3.486, 3.689, 5.022], [4.412, 1.319, 2.33], [5.439, 7.645, 5.012]], "Cu": [[4.785, 2.008, 9.181], [1.634, 2.491, 5.741], [5.15, 3.37, 3.666], [9.636, 1.534, 4.999], [8.776, 10.25, 7.548], [6.044, 2.387, 1.608], [0.618, 7.58, 5.509], [10.03, 3.83, 5.631], [1.966, 6.794, 10.124], [0.498, 0.812, 6.973], [9.942, 3.546, 10.103], [7.644, 6.967, 2.155], [7.219, 8.482, 8.706], [0.636, 3.439, 7.813], [8.788, 4.503, 7.984], [0.491, 5.908, 3.585], [8.143, 10.093, 3.824], [9.068, 9.075, 1.823], [7.064, 6.406, 4.45], [5.133, 6.613, 3.002], [9.95, 9.669, 5.365], [1.915, 4.353, 9.753], [7.355, 0.732, 5.711], [6.71, 1.266, 7.945], [3.831, 5.724, 0.986], [10.281, 1.347, 9.161], [8.584, 7.567, 10.501], [7.431, 8.54, 5.673], [7.661, 2.504, 9.767], [0.224, 10.24, 0.424], [5.705, 4.191, 0.057], [7.347, 6.226, 6.878], [1.223, 0.887, 3.903], [10.222, 5.887, 9.829], [9.268, 7.867, 7.239], [0.903, 8.934, 3.269], [3.609, 1.533, 4.672], [7.704, 2.389, 3.76], [7.667, 0.653, 1.677], [5.882, 0.801, 3.665], [8.479, 10.254, 10.004], [9.819, 0.843, 2.546], [10.264, 3.225, 3.199], [6.599, 4.755, 2.208], [2.066, 8.857, 0.824], [4.445, 8.316, 1.416], [6.051, 8.843, 3.334], [5.027, 10.134, 8.518], [1.418, 4.868, 1.564], [9.474, 5.289, 1.564], [9.285, 6.036, 5.522], [5.489, 2.366, 5.962], [2.259, 2.01, 9.19], [0.068, 8.339, 9.252], [9.213, 7.759, 3.842], [8.844, 2.245, 7.261], [0.187, 5.924, 7.507], [3.365, 5.097, 3.4], [2.466, 7.121, 2.435], [0.195, 7.335, 1.366], [3.419, 1.045, 7.16], [7.859, 5.096, 10.229], [6.767, 8.967, 0.926], [5.977, 6.725, 0.309], [2.069, 3.2, 3.44], [8.544, 4.749, 3.648], [8.441, 3.087, 1.518], [3.88, 8.348, 9.64], [6.134, 0.494, 10.392], [7.435, 3.968, 5.703]], "W": [[2.172, 9.75, 5.647], [3.506, 3.057, 1.098], [3.507, 0.434, 0.433], [1.984, 9.977, 8.744], [4.948, 5.34, 5.731], [1.927, 5.192, 5.69], [5.116, 7.682, 7.243], [3.485, 3.614, 7.338], [4.226, 5.841, 8.852], [3.196, 7.399, 4.926], [5.972, 4.166, 7.937], [4.998, 9.844, 5.65], [3.451, 9.894, 3.213], [2.361, 7.537, 7.493], [1.069, 2.15, 1.092]]}}, "structure_relaxed_by_dft": {"cubic_cell_side_angstrom": 10.47, "positions_angstrom": {"B": [[1.648, 0.123, 1.907], [2.671, 1.413, 2.401], [5.319, 10.342, 1.76], [6.554, 6.37, 8.807], [3.579, 9.161, 7.102], [9.313, 1.469, 0.499], [0.564, 9.136, 7.139], [3.824, 3.691, 9.463], [8.386, 6.424, 8.685], [2.241, 5.264, 7.794], [6.607, 9.709, 7.218], [3.457, 3.712, 4.988], [4.372, 1.402, 2.359], [5.559, 7.64, 5.039]], "Cu": [[4.773, 2.0, 9.163], [1.65, 2.491, 5.69], [5.061, 3.328, 3.533], [9.598, 1.536, 4.994], [8.739, 10.184, 7.545], [5.968, 2.321, 1.44], [0.691, 7.573, 5.401], [10.014, 3.825, 5.591], [1.928, 6.716, 10.182], [0.53, 0.845, 6.952], [9.83, 3.516, 9.999], [7.641, 6.88, 2.134], [7.199, 8.459, 8.713], [0.632, 3.338, 7.755], [8.736, 4.453, 7.954], [0.377, 5.756, 3.586], [8.129, 10.056, 3.802], [9.012, 9.041, 1.786], [7.126, 6.428, 4.45], [5.178, 6.597, 3.043], [9.89, 9.626, 5.384], [1.797, 4.328, 9.691], [7.357, 0.73, 5.677], [6.564, 1.249, 7.834], [3.774, 5.803, 1.063], [10.25, 1.321, 9.127], [8.52, 7.516, 10.457], [7.501, 8.528, 5.704], [7.554, 2.502, 9.658], [0.249, 10.208, 0.435], [5.583, 4.206, 0.027], [7.378, 6.212, 6.861], [1.212, 0.955, 3.875], [10.162, 5.871, 9.802], [9.332, 7.806, 7.292], [0.758, 9.075, 3.201], [3.607, 1.538, 4.636], [7.647, 2.395, 3.739], [7.594, 0.635, 1.654], [5.855, 0.815, 3.634], [8.499, 10.147, 9.992], [9.768, 0.829, 2.522], [10.197, 3.193, 3.129], [6.57, 4.687, 2.175], [2.052, 8.798, 0.85], [4.388, 8.27, 1.483], [6.058, 8.828, 3.333], [4.855, 10.055, 8.462], [1.439, 4.915, 1.569], [9.437, 5.2, 1.531], [9.314, 6.038, 5.53], [5.509, 2.388, 5.842], [2.287, 2.018, 9.133], [0.105, 8.337, 9.299], [9.202, 7.729, 3.813], [8.769, 2.201, 7.254], [0.214, 5.802, 7.51], [3.379, 5.143, 3.397], [2.357, 7.19, 2.719], [0.167, 7.295, 1.425], [3.437, 1.04, 7.091], [7.761, 5.071, 10.206], [6.705, 8.891, 0.964], [5.911, 6.698, 0.306], [2.049, 3.258, 3.387], [8.494, 4.72, 3.646], [8.349, 3.029, 1.482], [3.831, 8.26, 9.665], [6.15, 0.397, 10.238], [7.466, 3.93, 5.718]], "W": [[2.153, 9.76, 5.574], [3.458, 3.081, 1.07], [3.556, 0.418, 0.427], [2.022, 9.934, 8.708], [5.016, 5.318, 5.622], [1.95, 5.206, 5.621], [5.182, 7.599, 7.308], [3.538, 3.568, 7.233], [4.155, 5.809, 8.877], [3.336, 7.433, 5.134], [5.954, 4.212, 7.88], [5.063, 9.792, 5.614], [3.382, 9.878, 3.183], [2.225, 7.481, 7.598], [1.026, 2.181, 1.052]]}}, "notes_on_the_results": {"known_limit": "A later test found that the cells of amorphous Cu₇₁W₁₅B₁₄ have partly unmixed. On average, Cu is 86% of the atoms in a cell's richer half and 56% in the other, where a random mix would give about 78% and 64%. The means over the cells may therefore depend on their size, and needn't be a uniform film's."}, "run_times": ["tight r²SCAN relaxation in our DFT code, 6 runs (99 to 101 atoms): 22 to 60 s each on 16 vCPUs (AMD EPYC, Intel Xeon).", "r²SCAN relaxations in our DFT code at a strain of each sign, 19 runs (99 to 101 atoms): 45 to 242 s each on 16 vCPUs (AMD EPYC, Intel Xeon)."]}